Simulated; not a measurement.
{"formula": "Ti2O", "space_group": "P-3m1", "property": "pair of antisites", "of": {"defect": "O and Ti on each other's sites", "ends_as": "another defect, in which an exchanged atom lies far from the site that it was given", "charge": 0}, "method": {"name": "r²SCAN supercell, relaxed in a fixed cell", "program": "dft", "known_error": "It wasn't checked against measurement; in seven tests a larger cell changed it by up to 0.34 eV, and may change it by more where the two atoms aren't neighbours or leave their sites."}, "notes": ["Two nearby atoms of unlike elements, from among O and Ti, were exchanged in a supercell of 72 atoms that repeats every 9.6 Å, and all atoms were relaxed in the fixed cell.", "The remaining notes are on the crystal's structure and ground state.", "A real form can lie above another if it is made at high pressure or temperature. DFT can also misrank two forms, as r²SCAN puts rutile above anatase, and hcp Co above bcc."], "caution": "The crystal's structure or ground state is in some doubt; see the notes after the results.", "structure": {"cell": {"a": 2.952, "c": 4.813}, "sites": [["Ti", "2d", "1/3", "2/3", 0.2688], ["O", "1a", 0, 0, 0]], "relaxed_in": "r²SCAN", "starting_structure": "a calculated one from the Materials Project"}, "values": {"energy_to_exchange_two_nearby_atoms_eV": 7.71}, "ground_state": {"method": "r²SCAN", "program": "dft", "energy_above_hull_meV_per_atom": 6, "magnetic_order": "none"}, "notes_on_the_results": {"notes": ["The cheapest pair that stays exchanged is O–Ti (3.65 Å), whose exchange takes 7.71 eV.", "The exchanged Ti ends 1.3 Å and the exchanged O ends 1.5 Å from the site that it was given, so the energy is that of what the swap turns into, and not of a plain pair of antisites. The distances that shorten by 0.4 Å or more, to under 3.6 Å, are 3 O–Ti from 2.80 to 1.89 Å, 3 Ti–Ti from 3.91 to 2.81 Å, 1 O–Ti from 4.81 to 3.37 Å, 3 O–Ti from 4.07 to 3.49 Å, 1 O–Ti from 4.81 to 3.60 Å and 3 O–O from 3.91 to 2.69 Å. Besides, 1 O and 1 Ti move by 1.3 to 1.5 Å.", "A learned potential (PET-OMat) gave DFT its first guesses. It also pushed the atoms around this pair to look for other minima, and the lowest that it reached in that way went back in DFT. Also relaxed: O–Ti (3.91 Å), 0.03 eV higher. O–Ti (2.14 Å) doesn't count, since on relaxing one of the two atoms goes back to its own site. The relaxation kept any symmetry that the pair has, which may be all that stops its atoms from going back.", "The remaining notes are on the crystal's structure and ground state.", "The crystal lies 6 meV per atom above another structure of this formula, one built by analogy with a form of Ti₆O₂N, in space group Pnnm."]}, "run_times": {"this_property": ["The learned potential PET-OMat, relaxations of a supercell with an antisite pair, 2 runs (72 atoms): 23 s (1 defect position) and 48 s (2 defect positions) on 16 vCPUs (AMD EPYC).", "r²SCAN relaxation in a fixed cell, 6 runs (72 atoms, 3×3×3 k-mesh): from 3.8 min (5 steps) to 45 min (spin-polarised, 8 steps) on 16 vCPUs, summing to 1.9 h.", "r²SCAN single point, 9 runs (72 atoms): from 4.6 min (3×3×3 k-mesh, spin-polarised) to 18 min (192 k-points) on 16 vCPUs, summing to 70 min.", "r²SCAN single point, 2 runs (3 atoms): 3 s (648 k-points) and 10 s (4,608 k-points) on 4 vCPUs (AMD EPYC).", "r²SCAN single point (72 atoms, 192 k-points, spin-polarised): 15 min on 32 vCPUs (AMD EPYC).", "Together these used 57 vCPU-hours.", "Its runs, timed or not, include those on the perfect crystal."]}}